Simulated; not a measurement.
{"series": "Fe through sheets with two chalcogen vacancies, one in each face and as close as they can be", "what_changes": "the sheet", "about": "These values are gathered from the members' own records, and the series may have further members that aren't given here. A pair of members is compared in the methods that have both. The methods disagree on it if two put it in opposite orders, each by more than any stated margin, and it's otherwise too close to tell if one is within that margin. Signs are counted likewise. A percentage is null where the mean size is within the margin. Agreement between methods doesn't show that they're right.", "quantities": [{"quantity": "the barrier for one neutral atom to pass through, from where it lands on the upper face (0 where it falls into the opening; a low one can hide a deep trap, as it leaves out the energy to get away), in eV", "methods_and_checks": ["Plane-wave PAW DFT in our DFT code, on a neutral, free-standing sheet. r²SCAN+rVV10 (in TaS₂ and NbS₂, rev-vdW-DF2) relaxed the minima and paths, which the learned potential PET-MAD-S 1.6 proposed, and the other functionals are single points at its structures. The barriers are unchecked, as we found no measured one for a metal's passage through a known opening. Against related measurements, mostly on supported sheets or bulk crystals, r²SCAN+rVV10 missed two of our marks. Taking a top under the free atom's energy plus 0.3 eV as passable, it gave 4 of 5 reported outcomes (3 of them inferred with DFT's help), but not the only one that was blocked, Au at bilayer silica. For K on graphene it gave a binding 46% (0.46 eV) stronger, and a height just over 7% lower, than those on graphite, against marks of 25% and 7%. It met our marks on 6 bond lengths in graphene's holes (1.2% off on average; 4 are EXAFS fits of N-doped carbon powders) and on adatoms' sites and magnetism (5 of 6 right, but not Co's site). The search can miss a lower path or minimum. A second one, with other random starts and twice the effort, moved 5 of 58 random cases' barriers by over 0.1 eV: one down by 0.4 eV (53%), and four up by 8 to 14%. Another learned potential led DFT to a barrier over 0.1 eV lower in 2 of 27 (by 4 to 5%), and to such a deeper minimum in 1 of 28 (by 7% of its binding). Cells about twice as large moved 10 barriers by 0.05 eV on average (1.5% of their mean, but 45% of the smallest), and their binding energies by up to 7%, though the cases that depend most on the k-mesh weren't among them. In 4 cases VASP, on the same structures, differed by up to 0.02 eV in the barrier (at most 8%) and up to 0.13 eV in the binding energy (29% of that one)."], "members": [{"member": "monolayer 1H-MoSe₂", "note": "In r²SCAN+rVV10 the cell's moment is 2 μB at the upper landing and 0 at the top, so the barrier assumes that the spin changes freely on the way. In r²SCAN+rVV10 the opening holds the atom 2.0 eV more tightly than the perfect sheet does, so getting away costs more than passing.", "r²SCAN+rVV10": 1.61, "HSE06+rVV10": 1.78, "rev-vdW-DF2": 1.27, "RPBE": 1.51}, {"member": "monolayer 1H-MoS₂", "r²SCAN+rVV10": 2.67, "HSE06+rVV10": 3.34, "rev-vdW-DF2": 2.11, "RPBE": 2.55}, {"member": "monolayer 1H-MoTe₂", "note": "In r²SCAN+rVV10 the opening holds the atom 2.2 eV more tightly than the perfect sheet does, so getting away costs more than passing.", "r²SCAN+rVV10": 0.8, "HSE06+rVV10": 0.86, "rev-vdW-DF2": 0.7, "RPBE": 0.74}, {"member": "monolayer 1H-NbS₂", "note": "In rev-vdW-DF2 the cell's moment is 0 μB at the upper landing and 1 at the top, so the barrier assumes that the spin changes freely on the way.", "rev-vdW-DF2": 1.64, "r²SCAN+rVV10": 1.54, "RPBE": 1.74}, {"member": "monolayer 1H-TaS₂", "note": "In rev-vdW-DF2 the cell's moment is 0 μB at the upper landing and 1 at the top, so the barrier assumes that the spin changes freely on the way.", "rev-vdW-DF2": 1.76, "r²SCAN+rVV10": 1.6, "RPBE": 1.84}, {"member": "monolayer 1H-WSe₂", "note": "In r²SCAN+rVV10 the cell's moment is 2 μB at the upper landing and 0 at the top, so the barrier assumes that the spin changes freely on the way. In r²SCAN+rVV10 the opening holds the atom 2.1 eV more tightly than the perfect sheet does, so getting away costs more than passing.", "r²SCAN+rVV10": 1.91, "HSE06+rVV10": 2.33, "rev-vdW-DF2": 1.56, "RPBE": 1.84}, {"member": "monolayer 1H-WS₂", "r²SCAN+rVV10": 3.14, "HSE06+rVV10": 3.87, "rev-vdW-DF2": 2.76, "RPBE": 3.24}, {"member": "monolayer 1T-HfSe₂", "note": "In r²SCAN+rVV10 the cell's moment is 0 μB at the upper landing and 2 at the top, so the barrier assumes that the spin changes freely on the way. ", "r²SCAN+rVV10": 1.18, "HSE06+rVV10": 1.14, "rev-vdW-DF2": 0.88, "RPBE": 1.07}, {"member": "monolayer 1T-HfS₂", "r²SCAN+rVV10": 1.59, "HSE06+rVV10": 1.68, "rev-vdW-DF2": 1.3, "RPBE": 1.56}, {"member": "monolayer 1T-PtSe₂", "note": "In r²SCAN+rVV10 the opening holds the atom 2.7 eV more tightly than the perfect sheet does, so getting away costs more than passing.", "r²SCAN+rVV10": 0.84, "HSE06+rVV10": 0.99, "rev-vdW-DF2": 0.64, "RPBE": 0.55}, {"member": "monolayer 1T-PtS₂", "note": "A trap lies on the path, out of which the atom has to climb about 1.0 eV in r²SCAN+rVV10, more than the barrier from above. In r²SCAN+rVV10 the opening holds the atom 2.2 eV more tightly than the perfect sheet does, so getting away costs more than passing. ", "r²SCAN+rVV10": 0.74, "HSE06+rVV10": 0.86, "rev-vdW-DF2": 0.62, "RPBE": 0.57}, {"member": "monolayer 1T-SnS₂", "note": "In r²SCAN+rVV10 the cell's moment is 2 μB at the upper landing and 4 at the top, so the barrier assumes that the spin changes freely on the way.", "r²SCAN+rVV10": 1.53, "HSE06+rVV10": 1.05, "rev-vdW-DF2": 1.71, "RPBE": 1.52}, {"member": "monolayer 1T-ZrS₂", "note": "In r²SCAN+rVV10 the cell's moment is 0 μB at the upper landing and 2 at the top, so the barrier assumes that the spin changes freely on the way. ", "r²SCAN+rVV10": 1.54, "HSE06+rVV10": 1.54, "rev-vdW-DF2": 1.17, "RPBE": 1.22}]}, {"quantity": "the atom's binding energy in the deepest minimum that was found at the opening with the sheet's atoms in their places, from the free atom (positive where it binds), in eV", "methods_and_checks": ["Plane-wave PAW DFT in our DFT code, on a neutral, free-standing sheet. r²SCAN+rVV10 (in TaS₂ and NbS₂, rev-vdW-DF2) relaxed the minima and paths, which the learned potential PET-MAD-S 1.6 proposed, and the other functionals are single points at its structures. The barriers are unchecked, as we found no measured one for a metal's passage through a known opening. Against related measurements, mostly on supported sheets or bulk crystals, r²SCAN+rVV10 missed two of our marks. Taking a top under the free atom's energy plus 0.3 eV as passable, it gave 4 of 5 reported outcomes (3 of them inferred with DFT's help), but not the only one that was blocked, Au at bilayer silica. For K on graphene it gave a binding 46% (0.46 eV) stronger, and a height just over 7% lower, than those on graphite, against marks of 25% and 7%. It met our marks on 6 bond lengths in graphene's holes (1.2% off on average; 4 are EXAFS fits of N-doped carbon powders) and on adatoms' sites and magnetism (5 of 6 right, but not Co's site). The search can miss a lower path or minimum. A second one, with other random starts and twice the effort, moved 5 of 58 random cases' barriers by over 0.1 eV: one down by 0.4 eV (53%), and four up by 8 to 14%. Another learned potential led DFT to a barrier over 0.1 eV lower in 2 of 27 (by 4 to 5%), and to such a deeper minimum in 1 of 28 (by 7% of its binding). Cells about twice as large moved 10 barriers by 0.05 eV on average (1.5% of their mean, but 45% of the smallest), and their binding energies by up to 7%, though the cases that depend most on the k-mesh weren't among them. In 4 cases VASP, on the same structures, differed by up to 0.02 eV in the barrier (at most 8%) and up to 0.13 eV in the binding energy (29% of that one)."], "members": [{"member": "monolayer 1H-MoSe₂", "r²SCAN+rVV10": 3.64, "HSE06+rVV10": 3.21, "rev-vdW-DF2": 3.63, "RPBE": 2.92}, {"member": "monolayer 1H-MoS₂", "r²SCAN+rVV10": 3.63, "HSE06+rVV10": 3.22, "rev-vdW-DF2": 3.6, "RPBE": 2.89}, {"member": "monolayer 1H-MoTe₂", "r²SCAN+rVV10": 3.74, "HSE06+rVV10": 3.27, "rev-vdW-DF2": 3.74, "RPBE": 3.06}, {"member": "monolayer 1H-NbS₂", "rev-vdW-DF2": 4.7, "r²SCAN+rVV10": 3.87, "RPBE": 3.68}, {"member": "monolayer 1H-TaS₂", "rev-vdW-DF2": 4.92, "r²SCAN+rVV10": 4.11, "RPBE": 3.87}, {"member": "monolayer 1H-WSe₂", "r²SCAN+rVV10": 3.44, "HSE06+rVV10": 2.86, "rev-vdW-DF2": 3.51, "RPBE": 2.79}, {"member": "monolayer 1H-WS₂", "r²SCAN+rVV10": 3.43, "HSE06+rVV10": 2.84, "rev-vdW-DF2": 3.52, "RPBE": 2.79}, {"member": "monolayer 1T-HfSe₂", "r²SCAN+rVV10": 4.19, "HSE06+rVV10": 3.39, "rev-vdW-DF2": 4.21, "RPBE": 3.56}, {"member": "monolayer 1T-HfS₂", "r²SCAN+rVV10": 4.24, "HSE06+rVV10": 3.42, "rev-vdW-DF2": 4.31, "RPBE": 3.63}, {"member": "monolayer 1T-PtSe₂", "r²SCAN+rVV10": 4.88, "HSE06+rVV10": 4.26, "rev-vdW-DF2": 4.49, "RPBE": 3.74}, {"member": "monolayer 1T-PtS₂", "note": "In r²SCAN+rVV10 a minimum with an atom of the sheet out of its place lies 0.29 eV deeper. ", "r²SCAN+rVV10": 4.59, "HSE06+rVV10": 4.06, "rev-vdW-DF2": 4.2, "RPBE": 3.45}, {"member": "monolayer 1T-SnS₂", "note": "In r²SCAN+rVV10 a minimum with an atom of the sheet out of its place lies 0.44 eV deeper.", "r²SCAN+rVV10": 4.28, "HSE06+rVV10": 3.21, "rev-vdW-DF2": 4.48, "RPBE": 3.67}, {"member": "monolayer 1T-ZrS₂", "r²SCAN+rVV10": 4.07, "HSE06+rVV10": 3.22, "rev-vdW-DF2": 4.16, "RPBE": 3.45}]}]}